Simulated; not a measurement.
{"formula": "La3NiRh", "space_group": "C2/m", "property": "orbital make-up of the electronic states", "method": {"name": "r²SCAN, with Löwdin's projections of the states", "program": "our DFT code", "known_error": "In our tests on 61 crystals, our DFT code and VASP agreed within 0.05 eV on a centre and 1 point on a share nine times in ten, but another choice of orbitals often changes a share by 10 to 60% of itself, and typically moves a centre by 0.1 eV, or by 0.3 for an early metal's d and 0.7 for a metal's p."}, "notes": ["Our DFT code projects the states on free atoms' orbitals, made orthogonal by Löwdin's method, and our own script averages over energy, so counts and shares are approximate.", "A shell's centre is the mean energy of the middle 80% of its filled states, over all its element's atoms, and its marks are the means around their 10% and 90% points. Its count includes its share of the bonds, so a formally empty shell has one too.", "Energies are from the Fermi level, and states are counted down to −12 eV, or −17 for La 5d. A shell may have gaps between its marks, so its centre is a mean and needn't be a level. Weight in a distant band can pull a mark far out, and the centre too.", "Densities of states are of both spins, and are converged to about 5%, except beside narrow peaks and in dips. Those at the Fermi level are averaged over about 0.1 eV, so beside a steep edge they take in its tail.", "The rest of the states lies in shells that aren't named, such as most elements' outer s, or in no orbital, as between the atoms. Most metals' empty p shells aren't projected on, so their neighbours' counts and shares take in part of that weight.", "The d shell of La is wide enough to take in part of the neighbours' states, so its weight in the filled states and at the Fermi level can be too high.", "The f shell of La is empty in the free atom, so its count is mixed in from other states, and its weight in the filled states and at the Fermi level depends much on the projection."], "structure": {"cell": {"a": 13.38, "b": 4.032, "c": 10.763, "beta": 100.28}, "sites": [["La", "4i", 0.1114, 0, 0.2417], ["La", "4i", 0.1286, 0, 0.588], ["La", "4i", 0.3665, 0, 0.0962], ["Ni", "4i", 0.4856, 0, 0.6152], ["Rh", "4i", 0.2604, 0, 0.8305]], "relaxed_in": "r²SCAN", "starting_structure": "a calculated one from the Alexandria database"}, "values": {"filled_shells": {"La 5d": {"electrons_per_atom": 2.1, "centre_eV": -1.87, "lower_mark_eV": -3.4, "upper_mark_eV": -0.3}, "La 4f": {"electrons_per_atom": 0.2, "centre_eV": -1.87, "lower_mark_eV": -3.1, "upper_mark_eV": -0.2}, "Ni 3d": {"electrons_per_atom": 8.9, "centre_eV": -1.9, "lower_mark_eV": -2.5, "upper_mark_eV": -1.3}, "Rh 4d": {"electrons_per_atom": 8.3, "centre_eV": -2.83, "lower_mark_eV": -3.4, "upper_mark_eV": -2.2}}, "states_at_the_fermi_level_per_eV_per_atom": 0.86, "mean_states_per_eV_per_atom_in_ranges_from_the_fermi_level": {"−1.5 to 0 eV": 0.77, "−0.3 to 0 eV": 0.74, "0 to 0.3 eV": 0.93, "0 to 1.5 eV": 1.34}, "shares_at_the_fermi_level_percent": {"La 5d": 65, "Ni 3d": 7, "La 4f": 7, "Rh 4d": 3, "the rest": 19}, "states_at_the_fermi_level_per_eV_per_atom_of_its_element": {"La 5d": 0.94, "La 4f": 0.094, "Ni 3d": 0.29, "Rh 4d": 0.13}}, "ground_state": {"method": "r²SCAN", "program": "our DFT code", "energy_above_hull_meV_per_atom": 50, "magnetic_order": "none"}, "notes_on_the_results": {"notes": ["Within 1.5 eV of the Fermi level the density of states, per eV and atom and averaged over about 0.1 eV, is highest (1.99) at the lower end of that range. Within 1.5 eV of the Fermi level it is lowest (0.53) at −0.70 eV."]}, "run_times": {"this_property": ["Our DFT code, r²SCAN single point with density of states (10 atoms, 324 k-points, 2,023-point k-mesh for the density of states): 89 s on 16 vCPUs (AMD EPYC)."]}}